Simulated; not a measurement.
{"subject": "Segregation of V to the coincidence interface of Rh(111) with Al-terminated α-Al2O3(0001)", "series": ["Guests at the coincidence interface of Rh(111) with Al-terminated α-Al2O3(0001), in which the guest changes", "V at the interfaces of Rh (fcc), in which the other material or the faces that meet changes"], "method": "Plane-wave PAW r²SCAN, at a cutoff of 540 eV, with no spin–orbit coupling, zero-point energy or entropy. The periodic cell has 164 sites and one guest for every 0.75 nm² of the interface, 9.3 Å from its images. Its size is fixed, and its second interface, whose atoms are held, is 15.2 Å away across the Rh. The learned potential PET-MAD proposed forms at the interface from 19 starts. r²SCAN relaxed 5 of those forms, mostly the likeliest to be lowest. The perfect crystal, in a cell of 108 sites, was searched likewise. The starts had the guest both on sites and in holes, and an atom that it replaces goes to the perfect crystal. A guest beside a vacancy wasn't tried, and a large one may lie lower there. Nor was it tried on the sites of the Al2O3 or inside that, where it may lie lower. Relaxations ran to 0.015 eV/Å, looser than the program's default, on 6 k-points with a Gaussian smearing of 0.25 eV. Each energy is a single point on 33 k-points, at a smearing of 0.15 eV, with a search for lower electronic states, extrapolated to no smearing. In those the program solves a few k-points and interpolates to the rest, which isn't its default, and the search's trials take a coarser mesh. The other cells' meshes are about as dense. The other methods are such single points on r²SCAN's lowest structures, scaled to their own volume of Rh: PBEsol (510 eV, lengths × 0.9943) and RPBE (510 eV, lengths × 1.0142). Neighbours are an element's atoms up to 1.25 times as far as its nearest. A segregation energy is a form's energy less that of the guest's lowest form in the perfect crystal, so a negative one means that the interface binds it. Whether the guest would dissolve or precipitate isn't tested.", "known_errors": "In our tests on 6 cases at interfaces, twice the area moved the lowest segregation energy by 0.04 eV on average (8% of the mean size, and at most 0.11 eV), and the change in the work of separation by 0.07 eV on average (8% of the mean size, and at most 0.18 eV). Harder searches on other potentials found a form over 0.05 eV lower, in the bulk or at the interface, in none of 20 random cases, and on the faces in 4 of 20. None of those tests had a compound wire or SiO2. ", "lab_check": "Too few measurements could be compared to pass or fail our segregation energies at interfaces. Against the only one, a loosely measured enthalpy at Al's interface with Al₂O₃, r²SCAN bound the guest too weakly, by 57% of the measured size.", "clean_interface": {"method": "r²SCAN", "surface_cells_of_wire_and_partner": [3, 1], "angle_between_their_shortest_lattice_vectors_deg": 30.0, "wire_strain_percent": 0, "partner_principal_strains_percent": [-2.2, -2.2], "wire_thickness_A": 15.2, "partner_thickness_A": 9.7, "wire_atoms_in_a_full_layer": 12, "wire_atoms_added_at_the_interface": 0, "wires_outer_layers": [{"atoms": 12, "spacing_from_the_partners_first_layer_A": 1.94}], "pairs_across_the_interface": {"Rh-Al": {"shortest_A": 2.54, "within_3.16_A": {"pairs_per_nm2": 16.0, "mean_A": 2.54}}, "Rh-O": {"shortest_A": 2.33, "within_2.5_A": {"pairs_per_nm2": 16.0, "mean_A": 2.33}}}, "work_of_separation_J_m2": 1.43, "work_of_parting_one_layer_within_the_wire_J_m2": 4.7, "found_by": "learned potentials' searches over translations and the number of the wire's atoms, with the lowest forms relaxed in r²SCAN. The orientation and termination were chosen, and the interface was kept sharp.", "works_between_the_materials": "They're of this form in a slab with the oxide's far face bare, since a second interface raises them."}, "doubts": ["Some of these results are doubtful; see the notes after them."], "in_the_perfect_crystal": [{"form": "in place of Rh", "r²SCAN": {"site_without_the_guest": {"neighbours": "12 Rh at a mean 2.69 Å", "Voronoi_volume_A3": 13.7}, "guest_to_neighbours_A": {"Rh": [2.65, 2.65, 2.65, 2.65, 2.65, 2.65, 2.65, 2.65, 2.65, 2.65, 2.65, 2.65]}, "guest_Voronoi_volume_A3": 13.2, "largest_move_of_the_host_A": 0.04, "guest_Bader_charge_e": 1.3, "guest_Hirshfeld_moment_muB": 0.0}, "PBEsol": {"guest_Hirshfeld_moment_muB": 0.0}, "RPBE": {"guest_Hirshfeld_moment_muB": 0.0}}], "at_the_interface": [{"form": "in place of Rh, 3.1 Å from the plane", "such_places_per_nm2": 5.33, "r²SCAN": {"site_without_the_guest": {"neighbours": "12 Rh at a mean 2.68 Å", "Voronoi_volume_A3": 13.5}, "guest_to_neighbours_A": {"Rh": [2.58, 2.58, 2.58, 2.64, 2.64, 2.64, 2.65, 2.65, 2.65, 2.69, 2.7, 2.7]}, "guest_Voronoi_volume_A3": 13.0, "largest_move_of_the_host_A": 0.05, "guest_Bader_charge_e": 1.32, "guest_Hirshfeld_moment_muB": 0.0, "segregation_energy_eV": -0.36}, "PBEsol": {"guest_Hirshfeld_moment_muB": 0.0}, "RPBE": {"guest_Hirshfeld_moment_muB": 0.0}}, {"form": "in place of Rh, 3.2 Å from the plane", "such_places_per_nm2": 5.33, "r²SCAN": {"site_without_the_guest": {"neighbours": "12 Rh at a mean 2.68 Å", "Voronoi_volume_A3": 13.5}, "guest_to_neighbours_A": {"Rh": [2.59, 2.59, 2.59, 2.64, 2.64, 2.64, 2.65, 2.65, 2.65, 2.68, 2.68, 2.69]}, "guest_Voronoi_volume_A3": 13.0, "largest_move_of_the_host_A": 0.05, "guest_Bader_charge_e": 1.32, "guest_Hirshfeld_moment_muB": 0.0, "segregation_energy_eV": -0.35}}, {"form": "in place of Rh, 3.1 Å from the plane (the roomiest site)", "such_places_per_nm2": 5.33, "r²SCAN": {"site_without_the_guest": {"neighbours": "12 Rh at a mean 2.70 Å", "Voronoi_volume_A3": 13.8}, "guest_to_neighbours_A": {"Rh": [2.65, 2.65, 2.65, 2.65, 2.65, 2.65, 2.65, 2.65, 2.65, 2.7, 2.7, 2.7]}, "guest_Voronoi_volume_A3": 13.3, "largest_move_of_the_host_A": 0.04, "guest_Bader_charge_e": 1.32, "guest_Hirshfeld_moment_muB": 0.0, "segregation_energy_eV": -0.23}}, {"form": "in place of Rh, 1.0 Å from the plane (the tightest site)", "such_places_per_nm2": 15.99, "r²SCAN": {"site_without_the_guest": {"neighbours": "1 O at a mean 2.33 Å, 1 Al at a mean 2.54 Å and 9 Rh at a mean 2.69 Å", "Voronoi_volume_A3": 13.5}, "guest_to_neighbours_A": {"O": [2.19], "Rh": [2.52, 2.53, 2.54, 2.55, 2.59, 2.59, 2.64, 2.86, 2.86], "Al": [2.7]}, "guest_Voronoi_volume_A3": 12.6, "largest_move_of_the_host_A": 0.18, "guest_Bader_charge_e": 1.33, "guest_Hirshfeld_moment_muB": 0.05, "segregation_energy_eV": 0.14}}, {"form": "interstitial, 0.3 Å from the plane, towards the Al2O3", "such_places_per_nm2": 5.33, "r²SCAN": {"nearest_site_of_the_clean_cell_A": 1.83, "guest_to_neighbours_A": {"O": [1.95, 1.95, 1.95], "Rh": [2.26, 2.26, 2.26]}, "guest_Voronoi_volume_A3": 9.8, "largest_move_of_the_host_A": 0.38, "guest_Bader_charge_e": 1.59, "guest_Hirshfeld_moment_muB": 0.0, "segregation_energy_eV": 0.8}}], "lowest_form": {"segregation_energy_eV": {"r²SCAN": -0.36, "PBEsol": -0.38, "RPBE": -0.36}, "agreement": "The methods agree on the sign. In r²SCAN, PBEsol and RPBE the interface binds the guest. They span 0.02 eV, or 5% of the largest."}, "cohesion": {"method": "The cell is parted between its two materials by 13 Å of vacuum, with a dipole correction, and relaxed. The change in the work of separation is the guest's energy on the faces less that in its lowest form at the interface (Rice and Wang's measure), so a positive one strengthens it and a negative one embrittles it. This is ideal brittle parting, with no plasticity, and it matters only as far as the guest gathers there. r²SCAN relaxed 1 of the potential's forms on the faces. The two materials stay joined at the cell's second interface.", "lab_check": "This sort missed its lab check, of the sign of a guest's effect on adhesion. With the guest in the lowest form that counted on either face, r²SCAN (in some cases r²SCAN+rVV10) had the right sign in 12 of 13 cases where it lowers a measured adhesion, and in 6 of 11 where it raises one (3 of 11 before we found values on oxides' faces unsound, and stopped counting them). With the guest kept on the wire's face those were 9 of 13 and 9 of 11. Most of the measurements are loose, and a bare face can be far more reactive than a real one.", "doubts": ["Some of these results are doubtful; see the notes after them."], "with_the_guest_on_the_face_of_the_wire": {"form": "in place of Rh, 2.0 Å beneath the outermost plane of the face of Rh", "r²SCAN": {"site_without_the_guest": {"neighbours": "12 Rh at a mean 2.68 Å", "Voronoi_volume_A3": 13.5}, "guest_to_neighbours_A": {"Rh": [2.55, 2.55, 2.55, 2.64, 2.64, 2.65, 2.65, 2.65, 2.65, 2.73, 2.73, 2.73]}, "guest_Voronoi_volume_A3": 13.0, "largest_move_of_the_host_A": 0.05, "guest_Bader_charge_e": 1.33, "guest_Hirshfeld_moment_muB": 0.06, "change_in_work_function_eV": -0.05, "segregation_energy_eV": -0.42}, "PBEsol": {"guest_Hirshfeld_moment_muB": 0.0}, "RPBE": {"guest_Hirshfeld_moment_muB": 0.0}, "change_in_work_of_separation_eV_per_guest": {"r²SCAN": -0.06, "PBEsol": -0.02, "RPBE": -0.02}, "at_this_coverage": {"r²SCAN": {"J_m2": -0.01, "percent_of_the_clean_work": -0.9}}, "agreement": "In r²SCAN it lowers the work of this parting, which may not be the easiest. In PBEsol and RPBE the value is within 0.05 eV of zero. They span 0.04 eV, or 67% of the largest."}, "with_the_guest_on_the_face_of_the_other_material": "No value is given. In this cell a guest there can trade electrons with the wire, through the second interface, which it couldn't once they were parted. ", "notes_on_the_results": {"doubts": ["In r²SCAN, on the faces, the cell without the guest is magnetic, which may be an artefact."]}}, "structure": {"about": "The lowest form at the interface, relaxed in r²SCAN, in Å, from the guest outwards. The interface is normal to z.", "cell": [[8.062, 4.655, 0.0], [-8.062, 4.655, 0.0], [0.0, 0.0, 24.9]], "atoms": "V 0.00 0.00 0.00; Rh -0.07 1.51 2.09; Rh 1.35 -0.70 2.09; Rh -1.28 -0.82 2.09; Rh -1.32 2.29 -0.07; Rh 2.64 0.00 -0.07; Rh -1.32 -2.29 -0.07; Rh -2.65 0.00 -0.04; Rh 1.32 2.29 -0.04; Rh 1.33 -2.29 -0.04; Rh -1.33 0.76 -2.22; Rh 1.33 0.77 -2.22; Rh 0.00 -1.53 -2.22; Rh 2.75 1.50 2.13; Rh -2.68 1.63 2.13; Rh -0.07 -3.14 2.13; Rh -2.69 -1.55 -2.23; Rh 0.00 3.10 -2.23; Rh 2.69 -1.55 -2.23; Rh -1.28 3.84 2.12; Rh 3.96 -0.82 2.12; Rh -2.69 -3.03 2.12; Rh -4.03 2.33 -0.05; Rh 4.03 2.33 -0.05; Rh 0.00 -4.65 -0.05; Rh -4.03 0.77 -2.23; Rh 2.69 3.10 -2.23; Rh 1.34 -3.88 -2.23; Rh -2.69 3.10 -2.23; Rh -1.34 -3.88 -2.23; Rh 4.03 0.77 -2.23; Rh -1.34 -0.78 -4.43; Rh 0.00 1.55 -4.43; Rh 1.34 -0.78 -4.43; Rh -4.11 -0.82 2.12; O -1.26 -0.86 4.47; O -0.11 1.52 4.47; O 1.38 -0.66 4.47; Al -2.68 0.00 4.07; Al 1.34 2.32 4.06; Al 1.34 -2.32 4.06; Rh -5.37 0.00 -0.07; Rh 5.38 0.00 -0.03; Rh -2.69 1.55 -4.45; Rh 2.70 1.55 -4.44; Rh 0.00 -3.11 -4.45; Al 0.00 0.00 5.44; O -2.65 1.67 4.46; O -0.12 -3.13 4.46; O 2.77 1.46 4.46; Rh -5.30 1.51 2.12; O -1.26 3.79 4.46; O -2.65 -2.99 4.46; O 3.91 -0.81 4.46; Rh -1.34 3.87 -4.43; Rh -2.68 -3.10 -4.43; Rh 1.35 3.87 -4.43; Rh -4.03 -0.77 -4.43; Rh 4.03 -0.77 -4.43; Rh 2.68 -3.10 -4.43; O -4.15 -0.80 4.46; Al -1.34 2.33 5.69; Al -1.34 -2.32 5.69; Al 2.69 0.00 5.69; Rh 0.00 0.00 -6.62; Al 5.38 0.00 4.07; O -1.26 0.72 6.63; O 0.01 -1.46 6.63; O 1.26 0.73 6.63; O -5.29 1.47 4.46; Rh -6.72 -0.69 2.12; Al -4.03 2.33 5.43; Al -4.03 -2.33 5.43; Rh -2.69 0.00 -6.64; Rh 1.34 2.33 -6.64; Rh 1.35 -2.33 -6.64; Rh -1.34 2.33 -6.65; Rh -1.34 -2.33 -6.65; Rh 2.69 0.00 -6.65; O -2.77 -1.60 6.62; O 0.01 3.20 6.62; O 2.77 -1.61 6.62; O -4.02 0.87 6.62; O 1.26 -3.92 6.62; O 2.77 3.05 6.62; O 4.04 0.87 6.62; Al -5.37 0.00 5.69; Al -2.69 0.00 7.56; Al 1.35 -2.33 7.56; Al 1.35 2.33 7.56; Al 0.00 0.00 8.04; O -6.68 -0.66 4.46; Rh -4.03 2.33 -6.62; Rh 0.00 -4.65 -6.62; Rh 4.03 2.33 -6.62; Rh 5.38 0.00 -6.64; Rh -5.37 0.00 -6.65; O 5.29 -1.60 6.62; Rh -1.33 0.77 -8.81; Rh 0.00 -1.54 -8.81; Rh 1.33 0.77 -8.81; O -1.44 -0.74 8.83; O 0.09 1.62 8.83; O 1.37 -0.88 8.83; Al 5.38 0.00 7.56; Al -4.03 -2.33 8.04; Al -4.03 2.33 8.04; O -2.67 1.44 8.83; O 0.09 -3.03 8.83; O 2.59 1.59 8.83; Rh 0.00 3.12 -8.81; Rh -2.70 -1.56 -8.81; Rh 2.70 -1.56 -8.81; O 6.80 0.72 6.62; O -3.95 -0.71 8.83; O 1.37 3.77 8.83; O 2.59 -3.07 8.83; Al -8.06 0.00 5.43; Rh -4.03 0.79 -8.82; Rh 2.70 3.09 -8.82; Rh 1.33 -3.88 -8.82; Rh 4.03 0.79 -8.82; O 4.12 -0.71 8.83; Al -1.34 2.33 9.89; Al -1.34 -2.33 9.89; Al 2.69 0.00 9.89; Rh 5.36 -1.56 -8.82; O 5.40 1.44 8.83; Al -2.68 0.00 10.14; Al 1.35 -2.33 10.14; Al 1.35 2.33 10.14; O 6.62 -0.74 8.83; Rh -1.35 -0.78 -10.98; Rh 0.00 1.56 -10.98; Rh 1.36 -0.78 -10.98; Rh 6.73 0.77 -8.82; O -1.38 0.84 11.01; O -0.04 -1.62 11.01; O 1.42 0.77 11.01; Al -5.37 0.00 9.89; Al -8.06 0.00 8.04; Rh -2.67 1.55 -10.98; Rh 0.00 -3.09 -10.98; Rh 2.68 1.54 -10.98; O -2.61 -1.55 11.01; O -0.04 3.04 11.01; O 2.65 -1.49 11.01; Al 5.38 0.00 10.14; Al 0.00 0.00 11.60; Rh -2.67 -3.11 -10.98; Rh -1.35 3.87 -10.98; Rh -4.03 -0.76 -10.98; Rh 4.03 -0.76 -10.98; O -2.61 3.10 11.01; O -1.38 -3.81 11.01; O 3.99 0.71 11.01; O -4.07 0.71 11.01; Rh -5.38 1.54 -10.98; O -5.41 -1.48 11.01; Al -4.03 -2.33 11.60; Al -4.03 2.33 11.60; O -6.64 0.78 11.01; Rh -6.71 -0.78 -10.98; Al -8.06 0.00 11.60"}, "notes_on_the_results": {"doubts": ["In r²SCAN, at the interface, the cell without the guest is magnetic, which may be an artefact."]}, "run_times": ["relaxations with the learned potential PET-MAD, which propose the guest's sites, 3 runs (108 to 164 atoms): 117 to 331 s each on 16 vCPUs (AMD EPYC).", "r²SCAN relaxation, 4 runs (108 to 164 atoms): 141 to 908 s each on 8 vCPUs (AMD EPYC, Intel Xeon, Intel Xeon 6975P-C).", "r²SCAN relaxation, 6 runs (108 to 165 atoms): 486 to 5,914 s each on 16 vCPUs (AMD EPYC, Intel Xeon, Intel Xeon Platinum 8259CL).", "r²SCAN single point, with a search for lower electronic states, in the DFT code, 9 runs (108 to 165 atoms): 40 to 174 s each on one H100.", "r²SCAN single point, with a search for lower electronic states, in the DFT code (108 atoms): 474 s on 16 vCPUs (Intel Xeon 6975P-C).", "PBEsol stresses of the perfect crystal, for its lattice, in the DFT code (1 atoms): 6 s on 16 vCPUs (AMD EPYC).", "PBEsol single point, with a search for lower electronic states, in the DFT code (108 atoms): 296 s on 16 vCPUs (AMD EPYC 9755).", "PBEsol single point, with a search for lower electronic states, in the DFT code, 2 runs (108 to 164 atoms): 31 to 33 s each on one H200.", "RPBE stresses of the perfect crystal, for its lattice, in the DFT code (1 atoms): 5 s on 16 vCPUs (AMD EPYC).", "RPBE single point, with a search for lower electronic states, in the DFT code (108 atoms): 302 s on 16 vCPUs (Intel Xeon 6975P-C).", "RPBE single point, with a search for lower electronic states, in the DFT code, 5 runs (108 to 164 atoms): 22 to 61 s each on one H100.", "r²SCAN relaxation, in which at least one calculation stopped for want of memory: 2,303 s on 16 vCPUs (Intel Xeon).", "r²SCAN relaxation, 3 runs (164 atoms): 19 to 54 s each on one H100.", "PBEsol single point, with a search for lower electronic states, in the DFT code, 3 runs (164 atoms): 38 to 54 s each on one H100.", "r²SCAN relaxation (164 atoms): 21 s on one H200."]}